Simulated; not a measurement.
{"subject": "A step of wet etching: the Si–Si bond of SiHF₂–SiH₃, attacked in water by H₂O₂ with HCl, as an oxidant, with 3 further water molecules", "context": "The cluster is a free molecule that stands for one site of silicon, with no lattice to hold it. The etchant is met in the SC-2 clean. Clusters and etchants are crossed systematically, so this needn't be a workable etch, and one step's rate isn't a film's etch rate.", "cluster_smiles": "F[SiH:1](F)[SiH3:2]", "etchant_smiles": "[OH:3][OH:4].Cl", "numbered_atoms": "1 is the centre, 2 leaves it, and 3 or an atom like it attacks, and parts from 4. Protons on N, O, S and halogens are free to move, so the names are of the starting forms.", "total_charge": 0, "method": {"search": "A learned potential (OrbMol-v2), with a correction for the solvent that we fitted to DFT, searched at random for the complexes, intermediates and saddles, with protons passing directly or by way of the other molecules. It kept only paths on which the named etchant breaks the named bond, though a water may bind the centre too, and which leave the cluster's other bonds whole. So an attack by another of the molecules, on another bond or on a capping group may be faster. Most of that search ran on a quicker network that we taught to copy the potential, which then refined the lowest. All structures are closed shells, so no path by way of radicals, or of the solid's own electrons and holes, was searched.", "structures_and_vibrations": "B3LYP-D4 in PySCF, in a C-PCM continuum of water with SMD's radii (but at least 2 Å for metals), then converged the lowest candidates, followed each saddle downhill to both its ends by relaxations in short steps, and gave the vibrations, by differences of its forces. Its basis is def2-SVP on H to F, and def2-TZVP on heavier atoms without the main groups' f functions, with diffuse functions on N, chalcogens and halogens. Every structure, vibration and energy here is from DFT or beyond. ", "energies": "Final energies are single points by PySCF, in the def2-TZVPD basis with density fitting, in SMD's continuum of water at 25 °C, with SMD18's radii for Br and I and at least 2 Å for each metal. Elements past Kr have def2's scalar-relativistic core potentials, and there is no other relativity, no spin–orbit coupling and no counterpoise correction. The second continuum is C-PCM, with 1.2 times the van der Waals radii (1.32 Å for H, and at least 2.4 Å for metals) and no surface tensions. The values in a vacuum are on the same structures. There most ions with two or more negative charges don't bind their last electrons, which only the basis holds in. CCSD(T) is a composite estimate of its basis limit in a vacuum, with ωB97M-V's solvation energy added: Hartree–Fock in quadruple zeta, MP2's correlation extrapolated from triple and quadruple zeta (both by PySCF), and Psi4's DLPNO-CCSD(T) less its local MP2 in triple zeta, with its normal cut-offs, but for a tight one on pairs and looser ones on triples. The bases are jun-cc-pV(n+d)Z for H, B to F and Al to Cl, cc-pwCVnZ for the d block, and aug-cc-pwCVnZ less its highest diffuse shell for the heavier p block, with core potentials from Cu on. The d block's outer cores and the heavier p block's d shells are correlated, and other cores are frozen. On 14 small reactions of ours, the local approximation was 0.014 eV (0.6% of their mean size) from canonical CCSD(T) on average, and at most 0.04 eV (3%), and bound every complex a little too weakly.", "charges_and_bond_orders": "Charges, Wiberg's bond orders (both in intrinsic atomic orbitals) and frontier levels are ωB97M-V's in SMD. Atoms are numbered by their lines in that point's own structure, and angles are in degrees.", "free_energies": "A free energy adds to each method's energy the zero-point and thermal terms of a rigid rotor and harmonic oscillator, with Grimme's free-rotor entropy for soft modes, at 1 mol/L. Each state is the lowest arrangement that was found for it, with no symmetry number or entropy of conformers, so values are for one bond. Changes of conformer and of hydrogen bonds, the moves of protons away from an intermediate's centre or within the reactants' and products' complexes, and a metal's uptake of water are all taken to be fast.", "barriers_and_rates": "The barrier is the largest rise in free energy along the path, from the separate reactants, their complex, or any intermediate that is reached before that rise's top. B3LYP-D4, with estimated thermal terms, judges which minima off the path are so reached. But where such a minimum seemed deep enough to raise the barrier, and its way in lay within about 30 kJ/mol of that top, ωB97M-V at 25 °C settles it for all methods. Every method's barrier is along the path that is lowest by ωB97M-V, which needn't be its own lowest. Rates are Eyring's, with no tunnelling or recrossing. The continuum is that of pure water at 25 °C at every temperature, which is a rough stand-in for a hot or concentrated bath, and its own entropy is counted in the energy. Bringing molecules together costs a gas's entropy here, so a barrier from the separate reactants probably grows too fast with temperature, by roughly 15 kJ/mol in 100 K, and these rates give no reliable activation energy."}, "known_errors": "These calculations missed their check against measurements, in every method. On 31 measured rates of molecules in water, ωB97M-V's barriers are 13 kJ/mol (17%) off on average, which is over a hundredfold in rate. It orders 49 of 53 clearly different pairs of molecules' rates rightly, but its differences are about as far off as the measured ones are large. Against 19 etch rates of Si, Ge and their compounds, each taken as one site's barrier, it's 27 kJ/mol (30%) off, and orders only 16 of 21 clear pairs rightly, so it doesn't predict selectivities. Its 22 activation energies are 30 kJ/mol (51%) too low on average. No molecule tested an oxidation, fluoride's attack on Si, or any bond of Si or Ge but Si–O, and nothing tested HfO₂, ZrO₂, a low-k film or any III–V compound but AlN. For Si–Si and Si–H bonds, ωB97M-V's barriers are 4 kJ/mol (5%) off on average against five etch rates of silicon, in baths with no oxidant. In our oxidations by peroxides, ωB97M-V is on average 14 kJ/mol (about 12% of the barrier) above CCSD(T) at 100 highest saddles whose O–O is over 1.7 Å, by up to 49, but on average level with it at 292 shorter ones. So a barrier with a long O–O is probably too high, and its choice between two mechanisms with unlike O–O lengths is unreliable. The products' complex is the lowest oxidised form that was found, which may lie further steps beyond the last saddle. In our own tests, three new searches in place of the one, with an earlier and less thorough way of following them up, moved 102 barriers by 4 kJ/mol (6%) on average, 13 of them by over 10, and by at most 26. Converging and vibrating the structures again in a triple-zeta basis on every atom moved 21 smaller cases' barriers by 1.2 kJ/mol (1.4%) on average, and by at most 4. The forces leave out the grid's response. Adding it, on a finer grid, moved 34 structures' free energies by 0.3 kJ/mol on average (0.4% of a typical barrier), and by at most 3.", "separate_reactants": {"about": "The zero of every level is the cluster alone at 1 mol/L, and the etchant together with its waters at 1 mol/L, each in the continuum. That leaves out the coming together of Cl⁻, H₃O⁺ and H₂O₂ from a dilute bath, whose free energy is +42 kJ/mol by ωB97M-V at 1 mol/L, from three waters round each.", "cluster": {"centre": "Si2", "centre's_charge": 1.35, "centre's_neighbours": [{"atoms": "Si2–Si4", "group": "SiH₃, which leaves", "length_ang": 2.346, "bond_order": 0.95, "charge": 0.35}, {"atoms": "Si2–F1", "group": "F", "length_ang": 1.621, "bond_order": 0.63, "charge": -0.59, "hydrogen_bonds_accepted": 0, "angle_from_the_leaving_atom": 110}, {"atoms": "Si2–F3", "group": "F", "length_ang": 1.621, "bond_order": 0.63, "charge": -0.59, "hydrogen_bonds_accepted": 0, "angle_from_the_leaving_atom": 109}, {"atoms": "Si2–H5", "group": "H", "length_ang": 1.476, "bond_order": 0.89, "charge": -0.18, "angle_from_the_leaving_atom": 119}], "highest_filled_eV": -10.514, "lowest_empty_eV": 1.002}, "etchant_with_its_waters": {"molecules": "H₂O₂ + Cl⁻ + H₃O⁺ + 2 H₂O", "highest_filled_eV": -9.955}}, "mechanism": "oxidation in several steps", "lowest_path_found": [{"point": "the reactants' complex", "molecules": "Si₂H₄F₂ + H₂O₂ + Cl⁻ + H₃O⁺ + 2 H₂O", "free_energy_at_25_C_kJ_per_mol": {"ωB97M-V": 19.9, "PBE0-D3(BJ)": 22.2, "r²SCAN-D4": 21.5, "LC-ωPBE-D3(BJ)": 22.0, "CCSD(T)": 22.7, "ωB97M-V in C-PCM": 26.1}, "energy_without_thermal_terms_by_ωB97M-V_kJ_per_mol": -30.5, "centre": "Si2", "centre's_charge": 1.29, "centre's_neighbours": [{"atoms": "Si2–Si4", "group": "SiH₃, which leaves", "length_ang": 2.344, "bond_order": 0.95, "charge": 0.36}, {"atoms": "Si2–F1", "group": "F", "length_ang": 1.635, "bond_order": 0.6, "charge": -0.6, "hydrogen_bonds_accepted": 0, "angle_from_the_leaving_atom": 107}, {"atoms": "Si2–F3", "group": "F", "length_ang": 1.637, "bond_order": 0.59, "charge": -0.57, "hydrogen_bonds_accepted": 2, "angle_from_the_leaving_atom": 112}, {"atoms": "Si2–H11", "group": "H", "length_ang": 1.47, "bond_order": 0.89, "charge": -0.17, "angle_from_the_leaving_atom": 123}]}, {"point": "saddle 1", "what": "Between the two ends of its descents, Si2–O6 forms and H16 moves from O6 to O10.", "unstable_mode_per_cm": "378i", "that_mode_mostly_changes": ["O6–H16", "O10–H16"], "free_energy_at_25_C_kJ_per_mol": {"ωB97M-V": 44.5, "PBE0-D3(BJ)": 40.9, "r²SCAN-D4": 31.6, "LC-ωPBE-D3(BJ)": 43.1, "CCSD(T)": 52.5, "ωB97M-V in C-PCM": 53.3}, "energy_without_thermal_terms_by_ωB97M-V_kJ_per_mol": -4.8, "note": "By ωB97M-V, with the thermal terms, it lies under a neighbouring minimum, and so is no barrier from that side.", "centre": "Si2", "centre's_charge": 1.3, "centre's_neighbours": [{"atoms": "Si2–Si4", "group": "SiH₃, which leaves", "length_ang": 2.358, "bond_order": 0.91, "charge": 0.31}, {"atoms": "Si2–F1", "group": "F", "length_ang": 1.702, "bond_order": 0.49, "charge": -0.65, "hydrogen_bonds_accepted": 0, "angle_from_the_leaving_atom": 91}, {"atoms": "Si2–F3", "group": "F", "length_ang": 1.669, "bond_order": 0.55, "charge": -0.57, "hydrogen_bonds_accepted": 1, "angle_from_the_leaving_atom": 118}, {"atoms": "Si2–O6", "group": "O(O)", "length_ang": 1.913, "bond_order": 0.41, "charge": -0.45, "hydrogen_bonds_accepted": 1, "angle_from_the_leaving_atom": 87}, {"atoms": "Si2–H11", "group": "H", "length_ang": 1.474, "bond_order": 0.87, "charge": -0.2, "angle_from_the_leaving_atom": 129}], "other_changing_bonds": [{"atoms": "O6–H16", "length_ang": 1.248, "bond_order": 0.38}, {"atoms": "O10–H16", "length_ang": 1.173, "bond_order": 0.45}]}, {"point": "intermediate 1", "what": "an adduct", "molecules": "Si₂H₅O₂F₂⁻ + Cl⁻ + 2 H₃O⁺ + H₂O", "free_energy_at_25_C_kJ_per_mol": {"ωB97M-V": 48.1, "PBE0-D3(BJ)": 45.0, "r²SCAN-D4": 35.4, "LC-ωPBE-D3(BJ)": 47.9, "CCSD(T)": 55.5, "ωB97M-V in C-PCM": 55.5}, "energy_without_thermal_terms_by_ωB97M-V_kJ_per_mol": -5.2, "centre": "Si2", "centre's_charge": 1.31, "centre's_neighbours": [{"atoms": "Si2–Si4", "group": "SiH₃, which leaves", "length_ang": 2.362, "bond_order": 0.9, "charge": 0.3}, {"atoms": "Si2–F1", "group": "F", "length_ang": 1.712, "bond_order": 0.48, "charge": -0.65, "hydrogen_bonds_accepted": 0, "angle_from_the_leaving_atom": 89}, {"atoms": "Si2–F3", "group": "F", "length_ang": 1.676, "bond_order": 0.55, "charge": -0.57, "hydrogen_bonds_accepted": 1, "angle_from_the_leaving_atom": 119}, {"atoms": "Si2–O6", "group": "O(O)", "length_ang": 1.865, "bond_order": 0.45, "charge": -0.48, "hydrogen_bonds_accepted": 1, "angle_from_the_leaving_atom": 87}, {"atoms": "Si2–H11", "group": "H", "length_ang": 1.477, "bond_order": 0.87, "charge": -0.21, "angle_from_the_leaving_atom": 129}]}, {"point": "saddle 2", "what": "Between the two ends of its descents, Si2–O5 forms, Si4–O6 forms, Si2–Si4 breaks, O5–O6 breaks and H15 moves from O9 to O5.", "unstable_mode_per_cm": "451i", "that_mode_mostly_changes": ["O5–O6", "Si4–O6", "O9–H15"], "free_energy_at_25_C_kJ_per_mol": {"ωB97M-V": 77.0, "PBE0-D3(BJ)": 67.9, "r²SCAN-D4": 37.5, "LC-ωPBE-D3(BJ)": 93.0, "CCSD(T)": 78.0, "ωB97M-V in C-PCM": 88.4}, "energy_without_thermal_terms_by_ωB97M-V_kJ_per_mol": 23.6, "centre": "Si2", "centre's_charge": 1.4, "centre's_neighbours": [{"atoms": "Si2–Si4", "group": "SiH₃, which leaves", "length_ang": 2.426, "bond_order": 0.74, "charge": 0.33}, {"atoms": "Si2–F1", "group": "F", "length_ang": 1.647, "bond_order": 0.58, "charge": -0.61, "hydrogen_bonds_accepted": 0, "angle_from_the_leaving_atom": 123}, {"atoms": "Si2–F3", "group": "F", "length_ang": 1.693, "bond_order": 0.5, "charge": -0.64, "hydrogen_bonds_accepted": 0, "angle_from_the_leaving_atom": 88}, {"atoms": "Si2–O5", "group": "OH₂(O)", "length_ang": 2.862, "bond_order": 0.04, "charge": -0.36, "hydrogen_bonds_accepted": 0, "angle_from_the_leaving_atom": 106}, {"atoms": "Si2–O6", "group": "O(O)", "length_ang": 1.777, "bond_order": 0.54, "charge": -0.51, "hydrogen_bonds_accepted": 1, "angle_from_the_leaving_atom": 76}, {"atoms": "Si2–H11", "group": "H", "length_ang": 1.475, "bond_order": 0.85, "charge": -0.22, "angle_from_the_leaving_atom": 126}], "other_changing_bonds": [{"atoms": "Si4–O6", "length_ang": 2.629, "bond_order": 0.14}, {"atoms": "O5–O6", "length_ang": 1.606, "bond_order": 0.78}, {"atoms": "O5–H15", "length_ang": 1.077, "bond_order": 0.56}, {"atoms": "O9–H15", "length_ang": 1.403, "bond_order": 0.27}]}, {"point": "the products' complex", "molecules": "Si₂H₄OF₂ + Cl⁻ + H₃O⁺ + 3 H₂O", "free_energy_at_25_C_kJ_per_mol": {"ωB97M-V": -540.1, "PBE0-D3(BJ)": -512.8, "r²SCAN-D4": -529.1, "LC-ωPBE-D3(BJ)": -527.4, "CCSD(T)": -549.0, "ωB97M-V in C-PCM": -540.7}, "energy_without_thermal_terms_by_ωB97M-V_kJ_per_mol": -591.4, "centre": "Si2", "centre's_charge": 1.79, "centre's_neighbours": [{"atoms": "Si2–Si4", "group": "SiH₃(O), which leaves", "length_ang": 3.179, "bond_order": 0, "charge": 1.04}, {"atoms": "Si2–F1", "group": "F", "length_ang": 1.613, "bond_order": 0.62, "charge": -0.59, "hydrogen_bonds_accepted": 0}, {"atoms": "Si2–F3", "group": "F", "length_ang": 1.608, "bond_order": 0.62, "charge": -0.57, "hydrogen_bonds_accepted": 1}, {"atoms": "Si2–O6", "group": "O(Si)", "length_ang": 1.596, "bond_order": 0.79, "charge": -1.01, "hydrogen_bonds_accepted": 0}, {"atoms": "Si2–H11", "group": "H", "length_ang": 1.454, "bond_order": 0.86, "charge": -0.19}]}], "barrier": {"at_25_C_kJ_per_mol": {"ωB97M-V": 77.0, "PBE0-D3(BJ)": 67.9, "r²SCAN-D4": 37.5, "LC-ωPBE-D3(BJ)": 93.0, "CCSD(T)": 78.0, "ωB97M-V in C-PCM": 88.4}, "range_over_the_methods_kJ_per_mol": 55.5, "that_range_as_percent_of_ωB97M-V's_barrier": 72, "by_ωB97M-V_it_runs": "from the separate reactants to saddle 2", "its_parts_by_ωB97M-V_kJ_per_mol": {"energy_in_a_vacuum": 72.9, "the_continuum": -49.3, "zero_point_energy": 1.3, "thermal_enthalpy": -0.3, "minus_T_times_entropy": 52.4}, "the_same_rise_by_the_structures'_B3LYP-D4_kJ_per_mol": 61.7}, "rates": [{"celsius": 25, "barrier_by_ωB97M-V_kJ_per_mol": 77.0, "log10_of_the_rate_per_second_with_1_mol_per_L_of_etchant_with_its_parts_together": {"ωB97M-V": -0.7, "PBE0-D3(BJ)": 0.9, "r²SCAN-D4": 6.2, "LC-ωPBE-D3(BJ)": -3.5, "CCSD(T)": -0.9, "ωB97M-V in C-PCM": -2.7}}, {"celsius": 80, "barrier_by_ωB97M-V_kJ_per_mol": 87.2, "log10_of_the_rate_per_second_with_1_mol_per_L_of_etchant_with_its_parts_together": {"ωB97M-V": 0.0, "PBE0-D3(BJ)": 1.3, "r²SCAN-D4": 5.8, "LC-ωPBE-D3(BJ)": -2.4, "CCSD(T)": -0.2, "ωB97M-V in C-PCM": -1.7}}], "another_path": {"mechanism": "oxidation in one step", "points": ["the reactants' complex", {"point": "saddle 3", "what": "Between the two ends of its descents, Si2–O5 forms, Si2–O6 forms, Si4–O6 forms, Si2–Si4 breaks, O5–O6 breaks, H17 moves from O6 to O10 and H20 moves from O9 to O5.", "unstable_mode_per_cm": "455i", "that_mode_mostly_changes": ["O5–O6", "Si4–O6"], "free_energy_at_25_C_kJ_per_mol": {"ωB97M-V": 82.9, "PBE0-D3(BJ)": 71.6, "r²SCAN-D4": 39.5, "LC-ωPBE-D3(BJ)": 97.1, "CCSD(T)": 82.2, "ωB97M-V in C-PCM": 90.8}, "energy_without_thermal_terms_by_ωB97M-V_kJ_per_mol": 39.9, "centre": "Si2", "centre's_charge": 1.4, "centre's_neighbours": [{"atoms": "Si2–Si4", "group": "SiH₃, which leaves", "length_ang": 2.428, "bond_order": 0.74, "charge": 0.34}, {"atoms": "Si2–F1", "group": "F", "length_ang": 1.644, "bond_order": 0.59, "charge": -0.6, "hydrogen_bonds_accepted": 0, "angle_from_the_leaving_atom": 123}, {"atoms": "Si2–F3", "group": "F", "length_ang": 1.688, "bond_order": 0.5, "charge": -0.63, "hydrogen_bonds_accepted": 0, "angle_from_the_leaving_atom": 88}, {"atoms": "Si2–O5", "group": "OH₂(O)", "length_ang": 2.917, "bond_order": 0.04, "charge": -0.38, "hydrogen_bonds_accepted": 0, "angle_from_the_leaving_atom": 104}, {"atoms": "Si2–O6", "group": "O(O)", "length_ang": 1.791, "bond_order": 0.53, "charge": -0.51, "hydrogen_bonds_accepted": 1, "angle_from_the_leaving_atom": 75}, {"atoms": "Si2–H11", "group": "H", "length_ang": 1.474, "bond_order": 0.85, "charge": -0.22, "angle_from_the_leaving_atom": 126}], "other_changing_bonds": [{"atoms": "Si4–O6", "length_ang": 2.61, "bond_order": 0.15}, {"atoms": "O5–O6", "length_ang": 1.617, "bond_order": 0.77}, {"atoms": "O5–H20", "length_ang": 1.059, "bond_order": 0.59}, {"atoms": "O9–H20", "length_ang": 1.449, "bond_order": 0.24}, {"atoms": "O10–H17", "length_ang": 1.022, "bond_order": 0.66}], "other_imaginary_modes_counted_as_real_per_cm": ["42i"]}, "the products' complex"], "barrier_at_25_C_kJ_per_mol": {"ωB97M-V": 82.9, "PBE0-D3(BJ)": 71.6, "r²SCAN-D4": 39.5, "LC-ωPBE-D3(BJ)": 97.1, "CCSD(T)": 82.2, "ωB97M-V in C-PCM": 90.8}}, "net_reaction": {"about": "That bond's reaction with the neutral reagent, between separate molecules in the continuum with no explicit water, each at 1 mol/L but for water, which is pure. The path's own products may differ from these, as by taking up water. Against eight measured equilibria, ωB97M-V's net reactions are 28 kJ/mol (109%) too favourable for the four in which HF replaces a borate's OH, and 6 (47%) off on average for the rest.", "smiles": "F[SiH](F)[SiH3] + OO >> F[SiH](F)O[SiH3] + O", "free_energy_at_25_C_kJ_per_mol": {"ωB97M-V": -552.1, "PBE0-D3(BJ)": -526.7, "r²SCAN-D4": -542.3, "LC-ωPBE-D3(BJ)": -540.4, "CCSD(T)": -564.0, "ωB97M-V in C-PCM": -554.6}, "energy_without_thermal_terms_by_ωB97M-V_kJ_per_mol": -567.7}, "starts_in_the_search": 9213, "series": ["Si–SiH₃, with H or F on the centre, in which what changes is the number of F groups on the centre", "SiHF₂–SiH₃ with each etchant"], "structures_ang": {"the separate cluster": ["F 0.744 1.172 1.769", "Si -0.167 1.025 0.436", "F 0.447 2.118 -0.592", "Si 0.087 -1.126 -0.465", "H -1.520 1.492 0.795", "H -0.664 -1.192 -1.743", "H 1.530 -1.375 -0.700", "H -0.457 -2.113 0.500"], "the reactants' complex": ["F -0.886 -0.140 3.330", "Si -1.234 -0.048 1.734", "F 0.258 0.229 1.122", "Si -2.647 1.800 1.452", "O 0.905 2.153 -0.950", "O 0.661 1.192 -1.989", "Cl -2.032 -0.018 -1.300", "O 1.984 -1.039 -1.552", "O -0.103 -2.476 -1.328", "O 2.932 -0.898 0.831", "H -1.630 -1.418 1.378", "H -2.070 2.753 0.477", "H -2.774 2.484 2.769", "H -3.991 1.345 1.026", "H 2.200 -0.485 1.322", "H 1.568 -0.139 -1.747", "H -0.280 0.881 -1.820", "H 0.959 1.602 -0.143", "H 1.178 -1.686 -1.479", "H -0.809 -1.782 -1.347", "H -0.278 -3.045 -2.094", "H 2.410 -0.977 -0.620", "H 3.680 -0.285 0.927"], "saddle 1": ["F 0.153 -3.382 1.479", "Si 0.599 -1.787 1.087", "F 0.051 -1.969 -0.479", "Si -0.887 -0.935 2.707", "O 2.114 0.163 -0.287", "O 1.055 0.028 0.688", "Cl -2.987 1.242 -0.831", "O -0.991 -0.353 -2.328", "O 1.019 1.096 -2.638", "O -0.311 1.988 0.309", "H 2.046 -2.045 1.202", "H -1.025 0.543 2.739", "H -2.231 -1.531 2.482", "H -0.407 -1.384 4.043", "H 1.503 0.913 -1.798", "H 0.319 1.013 0.478", "H 2.813 0.610 0.225", "H -1.719 0.182 -1.853", "H -0.171 0.301 -2.500", "H -0.664 -1.018 -1.672", "H 0.810 2.044 -2.623", "H -1.221 1.754 -0.059", "H 0.130 2.527 -0.372"], "intermediate 1": ["F 0.169 -3.271 1.534", "Si 0.619 -1.682 1.086", "F 0.097 -1.956 -0.482", "Si -0.911 -0.825 2.668", "O 2.115 0.214 -0.300", "O 1.024 0.085 0.648", "Cl -2.977 1.224 -0.943", "O -0.929 -0.392 -2.365", "O 1.008 1.150 -2.626", "O -0.380 2.059 0.211", "H 2.063 -1.950 1.240", "H -1.056 0.653 2.704", "H -2.253 -1.418 2.418", "H -0.468 -1.271 4.019", "H 1.573 0.921 -3.382", "H 0.209 1.166 0.403", "H 2.784 0.696 0.219", "H -0.602 -1.037 -1.687", "H -1.673 0.139 -1.919", "H -0.117 0.276 -2.537", "H 1.528 0.915 -1.818", "H -0.528 2.513 1.060", "H -1.296 1.790 -0.150"], "saddle 2": ["F -1.019 -2.330 -1.098", "Si -0.238 -2.386 0.350", "F -0.989 -3.832 0.812", "Si -1.141 -1.393 2.371", "O 1.282 -0.327 -0.930", "O 0.288 -0.691 0.278", "Cl 0.331 3.729 0.708", "O -1.225 1.432 -0.190", "O 2.494 1.630 -0.011", "O -0.463 0.772 -2.609", "H 1.112 -2.960 0.192", "H -1.059 0.074 2.575", "H -2.573 -1.791 2.439", "H -0.407 -2.058 3.482", "H 1.811 0.517 -0.521", "H -1.040 0.177 -3.117", "H 0.667 0.033 -1.646", "H -0.728 0.629 0.160", "H -0.705 2.269 0.129", "H 2.975 1.398 0.801", "H 1.842 2.332 0.256", "H -0.121 1.422 -3.245", "H -1.093 1.354 -1.186"], "the products' complex": ["F -3.420 0.877 -1.103", "Si -1.862 1.188 -0.825", "F -1.228 -0.286 -0.708", "Si -1.062 2.705 1.852", "O 1.756 -0.376 1.532", "O -1.802 1.945 0.579", "Cl 1.394 1.870 -0.566", "O 1.666 -0.732 -2.228", "O -0.933 -3.094 -0.056", "O 1.516 -2.261 -0.180", "H -1.355 1.888 -1.994", "H -0.395 3.940 1.391", "H -0.103 1.786 2.500", "H -2.142 3.049 2.806", "H 1.029 -0.323 2.174", "H 2.530 -0.747 -2.669", "H 1.632 0.411 0.939", "H 1.597 -1.713 -1.049", "H 1.612 0.156 -1.786", "H -1.432 -2.307 -0.334", "H -1.163 -3.782 -0.702", "H 0.568 -2.635 -0.145", "H 1.597 -1.561 0.574"], "saddle 3": ["F 1.526 0.719 -2.215", "Si -0.079 0.379 -2.107", "F -0.445 1.093 -3.592", "Si -1.688 1.884 -1.086", "O 0.884 -1.237 0.122", "O -0.017 0.018 -0.354", "Cl 1.091 1.507 3.785", "O -0.415 -3.277 -0.701", "O 0.535 -1.303 2.604", "O 1.345 1.831 0.930", "H -0.348 -1.009 -2.526", "H -1.752 2.026 0.387", "H -1.443 3.227 -1.678", "H -3.002 1.379 -1.568", "H 0.337 -2.045 -0.226", "H 0.683 -0.425 3.041", "H 0.804 1.102 0.459", "H -1.269 -3.364 -0.246", "H -0.642 -3.176 -1.641", "H 0.732 -1.229 1.170", "H -0.388 -1.536 2.799", "H 2.281 1.722 0.674", "H 1.269 1.715 1.970"]}, "run_times": ["search by a learned potential (OrbMol-v2) plus a model of solvation, 2 runs (15 to 23 atoms): 351 to 1,294 s each on 16 vCPUs (AMD EPYC).", "convergence of saddles, with the descents to their ends, by B3LYP-D4 in C-PCM water, in PySCF, 3 runs (23 atoms): 543 to 987 s each on 8 vCPUs (AMD EPYC).", "relaxation of the lowest candidates by B3LYP-D4 in C-PCM water, in PySCF, 3 runs (23 atoms): 325 to 482 s each on 8 vCPUs (AMD EPYC, Intel Xeon).", "vibrations by B3LYP-D4 in C-PCM water, in PySCF, 6 runs (23 atoms): 611 to 937 s each on 16 vCPUs (AMD EPYC, Intel Xeon).", "search by a learned potential (OrbMol-v2) plus a model of solvation, 4 runs (3 to 9 atoms): 10 to 161 s each on 4 vCPUs (AMD EPYC).", "relaxation of the lowest candidates by B3LYP-D4 in C-PCM water, in PySCF, 5 runs (3 to 15 atoms): 17 to 183 s each on 4 vCPUs (AMD EPYC, Intel Xeon).", "vibrations by B3LYP-D4 in C-PCM water, in PySCF, 5 runs (3 to 15 atoms): 7 to 344 s each on 4 vCPUs (AMD EPYC, Intel Xeon).", "def2-TZVPD single points in PySCF, in four functionals in SMD water, and in ωB97M-V also in C-PCM and a vacuum, 11 runs (3 to 23 atoms): 18 to 930 s each on 4 vCPUs (AMD EPYC, Intel Xeon)."]}